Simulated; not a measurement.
{"title": "Mo dissolved in Zr", "series": ["Guests in Zr, on the host's site", "Mo in elemental metals, on the host's site"], "method": "Plane-wave PAW DFT in our DFT code, in a neutral periodic cell of the ideal crystal, of fixed size, at 0 K, with no zero-point energy or spin–orbit coupling. The learned potential PET-MAD-S 1.6 proposed starting structures, and gives none of the values. r²SCAN relaxed them with quicker settings: a 2×2×2 k-mesh, a smearing of 0.2 eV, coarser grids, larger cores for a host's late metals, and plane waves that fade out around 390 eV. r²SCAN's energies are single points at those structures, on a 5×5×4 mesh (interpolated from a coarser one) with that cutoff at 450 eV and a search for lower electronic and magnetic states, and are extrapolated from a smearing of 0.1 eV to none. PBEsol, RPBE and optB86b-vdW gave single points on the coarse mesh, with spin only where r²SCAN has moments and with those structures stretched to each one's own lattice, and take r²SCAN's correction for the mesh.", "definitions": "A solution energy is that of putting one guest atom in the crystal, and is positive where that costs energy. The guest comes from body-centred cubic Mo. A removed host atom joins the host. A relaxation volume is by how much the defect would swell the crystal at a fixed shape (which the bulk modulus also assumes), from the cell's pressure. The strain energy is roughly what that swelling would take off the solution energy, and hasn't been taken off. A route's highest saddle includes the making of any vacancy, and so is its activation energy in equilibrium, along its easiest direction. Routes and sites that aren't listed aren't compared, and may be lower.", "known_errors": "These solution energies haven't been checked against measurements. In metals, solutes' activation energies by vacancies were on average 6% off the measured ones, and their differences 74%. That misses our mark for the differences. In tests, a final mesh 1.6 times as dense moved 9 solution energies by 0.03 eV on average (0.9% of their size, and 0.06 eV at most). Cells of twice the size moved 15 solution energies by 0.05 eV on average (1.4% of their size, and 0.19 eV at most). VASP in our DFT code's place moved 9 solution energies by 0.01 eV on average (0.3% of their size, and 0.03 eV at most).", "doubts": ["Some of these results are doubtful; see the notes after them."], "host": {"name": "Zr", "structure": "hexagonal close-packed", "space_group": "P6_3/mmc (194)", "r²SCAN lattice constants, Å": [3.245, 3.245, 5.155], "r²SCAN bulk modulus, GPa": 95, "supercell": "96 sites, at least 12.98 Å from their images"}, "sites": {"on the Zr site": {"solution energy, eV": {"r²SCAN": 1.24, "PBEsol": 1.13, "RPBE": 1.12, "optB86b-vdW": 1.09}, "agreement": "r²SCAN, PBEsol, RPBE and optB86b-vdW put it from 1.09 to 1.24 eV, a spread of 12% of r²SCAN's value.", "in r²SCAN": {"guest's nearest atoms' distances, Å": {"Zr": [2.91, 2.92, 2.99, 2.99, 3.02, 3.02, 3.24, 3.32, 3.37, 3.38, 3.44, 3.44]}, "guest's moment, μB": 0.0, "relaxation volume, Å³": -9.7, "those distances in the perfect crystal, Å": {"Zr": [3.19, 3.19, 3.19, 3.19, 3.19, 3.19, 3.24, 3.24, 3.24, 3.24, 3.24, 3.24]}, "guest's distance from the site, Å": 0.4, "largest move of a host atom, Å": 0.18, "strain energy of the fixed cell, eV": 0.01, "atoms around the guest (x y z from it, Å)": "Zr -1.60 -2.43 0.00; Zr 1.64 -2.41 0.00; Zr -1.56 -0.49 -2.50; Zr -1.56 -0.49 2.50; Zr 1.62 -0.47 -2.50; Zr 1.62 -0.47 2.50; Zr -3.22 0.42 0.00; Zr 3.29 0.42 0.00; Zr 0.03 2.21 -2.55; Zr 0.03 2.21 2.55; Zr 1.63 3.03 0.00; Zr -1.58 3.06 0.00"}}}, "compared": {"each route's highest saddle over the guest on its lowest site, eV": {"by vacancies": {"r²SCAN": 2.77, "PBEsol": 2.6, "RPBE": 2.49, "optB86b-vdW": 2.59}}}, "notes_on_the_results": {"doubts": ["The route by vacancies has doubts, which its own record lists."]}, "run_times": ["r²SCAN relaxation of the perfect supercell, in our DFT code (96 atoms): 91 s on 16 vCPUs (AMD EPYC).", "r²SCAN single points at the full cutoff, on the fine mesh with a search for lower electronic states, and on the coarse mesh, in our DFT code, 2 runs (96 atoms): 769 to 1,480 s each on 16 vCPUs (AMD EPYC).", "single points in PBEsol, RPBE, optB86b-vdW, in our DFT code, 2 runs (96 atoms): 165 to 260 s each on 8 vCPUs (AMD EPYC).", "relaxations of a reference crystal or molecule in each functional, in our DFT code, 4 runs (1 to 2 atoms): 5 to 15 s each on 8 vCPUs (AMD EPYC).", "a search for single sites' forms with the learned potential PET-MAD-S 1.6, which only proposes structures (96 atoms): 62 s on 4 vCPUs (AMD EPYC).", "r²SCAN relaxations of one site, in our DFT code (96 atoms): 971 s on 8 vCPUs (AMD EPYC)."]}